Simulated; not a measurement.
{"formula": "K3GaSe3", "space_group": "C2/m", "property": "effective masses", "method": {"name": "r²SCAN+rVV10 without spin–orbit coupling or phonons, as the bare bands' conductivity masses, averaged over each edge's carriers at 300 K", "program": "The DFT code and BoltzTraP2 26.3.1", "known_error": "In our tests against HSE06 with spin–orbit coupling, r²SCAN's mean masses were 8% off for the electrons of 12 semiconductors and 13% off for the holes of nine, which were mostly too light."}, "notes": ["A carrier's mass is the harmonic mean over directions.", "The distance to the next band is the least at one k-point, among the states within 0.1 eV of the edge.", "Coordinates of k are in the reciprocal axes of the conventional cell.", "The remaining notes are on the crystal's structure and ground state.", "The gap in r²SCAN+rVV10 is typically 20 to 30% too narrow, by our tests."], "values": {"electron_mass_mₑ": 0.31, "electron_masses_by_direction_mₑ": {"at 20° from [101]": 0.27, "along b": 0.31, "at 13° from [10−1]": 0.35}, "electron_density_of_states_mass_mₑ": 0.3, "effective_density_of_conduction_states_at_300_K_per_cm3": 4.1e+18, "conduction_bottom_at": "Γ", "distance_to_the_next_conduction_band_eV": 0.76, "hole_mass_mₑ": 2.5, "hole_masses_by_direction_mₑ": {"along b": 1.4, "at 2° from the normal to the bc plane": 2.8, "at 2° from c": 6.7}, "hole_density_of_states_mass_mₑ": 2.2, "effective_density_of_valence_states_at_300_K_per_cm3": 8.5e+19, "valence_top_at": "zone-boundary point k = (0, 1, 0)", "distance_to_the_next_valence_band_eV": 0.09}, "structure": {"cell": {"a": 8.806, "b": 13.231, "c": 7.727, "beta": 101.24}, "sites": [["K", "4g", 0, 0.176, 0], ["K", "4h", 0, 0.2419, 0.5], ["K", "4i", 0.3946, 0, 0.1464], ["Ga", "4i", 0.1717, 0, 0.6508], ["Se", "4i", 0.1049, 0, 0.3239], ["Se", "8j", 0.2032, 0.3517, 0.2235]], "relaxed_in": "r²SCAN+rVV10", "starting_structure": "a calculated one from the Alexandria database"}, "ground_state": {"method": "r²SCAN+rVV10", "program": "dft", "energy_above_hull_meV_per_atom": 0, "magnetic_order": "none"}, "run_times": {"this_property": ["r²SCAN+rVV10 single point with band energies, 6 runs (14 atoms, 3×3×3 k-mesh): from 10 s (bands at 44 k-points) to 39 s (bands at 320 k-points) on 16 vCPUs (Intel Xeon), summing to 2.4 min.", "BoltzTraP2, band interpolation and Boltzmann transport (14 atoms, 7 bands, 526 irreducible k-points): 14 s on 4 vCPUs (AMD EPYC).", "Together these used 39 vCPU-minutes."]}}